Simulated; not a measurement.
{"material": "amorphous As₃₁Si₁₁Se₃₁S₂₇", "nominal_atomic_percent": {"As": 31.0, "S": 27.0, "Se": 31.0, "Si": 11.0}, "how_its_cells_were_made": "A learned potential (a NEP) cooled 6 melts of about 100 atoms (starting temperature 1200 K) at 0.7 K/ps, under 0.3 GPa, and another, PET-MAD, annealed them. VASP, in r²SCAN+rVV10 without spin, then relaxed each glass's atoms and volume at 0 K. The melts were cooled under a load, which was chosen to bring six trial glasses near their measured densities. So fast a quench leaves more disorder than a real glass has, and the composition may really crystallise or unmix.", "cell": "Number 2 of 6. One cell's values scatter about the glass's.", "atoms_in_the_cell": {"As": 32, "S": 28, "Se": 32, "Si": 11}, "structure": {"method": "A learned potential's quench, last relaxed in r²SCAN+rVV10 by our DFT code.", "cubic_cell_side_angstrom": 14.345, "positions_angstrom": {"As": [[6.32, 3.02, 10.31], [12.52, 6.35, 7.67], [13.36, 9.66, 9.8], [4.7, 7.57, 12.45], [1.25, 7.49, 6.91], [5.21, 11.92, 12.22], [3.97, 12.09, 7.95], [2.16, 7.78, 9.26], [4.89, 6.91, 7.05], [14.29, 3.74, 13.37], [5.78, 2.55, 0.81], [3.4, 4.22, 9.17], [1.57, 2.69, 8.42], [11.17, 10.7, 12.22], [10.38, 12.52, 7.82], [13.3, 3.99, 7.22], [7.13, 13.72, 7.16], [7.93, 8.37, 7.61], [8.63, 13.11, 12.41], [10.29, 3.51, 8.26], [13.73, 0.63, 11.1], [3.91, 0.77, 6.44], [11.53, 2.35, 0.27], [0.08, 12.69, 11.7], [8.86, 2.24, 3.83], [2.2, 4.26, 3.6], [10.43, 11.26, 4.01], [10.8, 4.17, 1.76], [6.07, 11.52, 6.68], [12.9, 13.61, 2.82], [12.48, 11.86, 10.46], [12.84, 9.74, 7.32]], "S": [[9.63, 2.9, 10.34], [11.74, 9.34, 3.75], [1.2, 4.21, 6.74], [2.15, 11.18, 0.58], [11.0, 12.49, 2.19], [9.17, 11.24, 11.27], [4.17, 13.86, 12.83], [10.54, 0.05, 12.16], [0.15, 5.22, 3.92], [4.11, 2.98, 10.89], [2.13, 4.96, 1.4], [13.24, 6.55, 0.74], [9.72, 8.75, 0.3], [0.81, 8.44, 12.91], [6.79, 0.47, 0.74], [8.71, 5.77, 13.44], [3.61, 2.07, 0.22], [6.76, 7.88, 1.35], [9.67, 9.32, 6.47], [6.47, 8.12, 5.91], [13.61, 2.89, 1.05], [3.95, 8.5, 0.03], [5.1, 2.66, 3.03], [2.25, 5.77, 10.31], [7.11, 2.83, 12.45], [13.02, 10.13, 0.58], [1.19, 8.24, 2.24], [5.81, 11.55, 0.03]], "Se": [[6.91, 8.63, 12.14], [8.21, 4.09, 5.23], [11.61, 6.17, 5.46], [7.68, 14.14, 10.41], [8.05, 3.22, 7.38], [4.37, 8.5, 8.79], [8.22, 10.75, 3.06], [2.84, 12.98, 6.0], [13.79, 13.65, 0.54], [0.12, 11.84, 3.43], [8.4, 3.71, 1.97], [9.15, 13.31, 5.86], [7.22, 10.52, 8.54], [0.87, 9.89, 6.84], [5.1, 5.52, 13.67], [0.94, 13.77, 9.73], [11.27, 2.57, 3.52], [1.09, 1.9, 12.24], [6.09, 0.56, 5.37], [3.27, 10.54, 11.51], [11.43, 8.68, 10.92], [1.62, 1.86, 3.44], [4.46, 0.04, 8.67], [9.03, 7.04, 3.57], [13.88, 3.44, 9.49], [12.51, 12.09, 6.76], [11.09, 0.41, 8.48], [3.17, 7.54, 5.48], [3.8, 13.55, 2.29], [10.58, 5.8, 9.01], [12.05, 3.51, 12.52], [6.79, 5.43, 10.28]], "Si": [[7.97, 7.73, 13.95], [6.96, 4.96, 12.5], [0.54, 6.21, 2.08], [0.14, 11.58, 1.17], [8.57, 8.72, 2.12], [10.52, 8.07, 4.92], [3.5, 1.45, 2.26], [5.1, 13.55, 0.39], [9.76, 0.76, 10.3], [14.26, 8.41, 0.53], [2.46, 9.68, 13.45]]}}, "density": {"method": "The volume that VASP's r²SCAN+rVV10 gave after the learned potential's quench.", "known_error": "It was about 4% under the measured density in 32 chalcogenide glasses and films.", "g_per_cm3": 3.45}, "thermal_conductivity": {"method": "Calculated by the harmonic theory of Allen and Feldman, in r²SCAN+rVV10 without spin, by our plane-wave PAW DFT code. That relaxed the cell's atoms again at its volume, to 0.003 eV/Å, and found its force constants by perturbation theory, at 300 eV and Γ. They were interpolated to 4×4×4 wavevectors, with the long-ranged forces of the Born charges. A mode's diffusivity sums its couplings to the others by the heat flux, and we gave that sum's delta function a Gaussian's standard deviation of 0.52 meV, which is four spacings of the lower half of the modes. The modes have Bose–Einstein statistics, and the structure is frozen at every temperature. Anharmonicity, the long free paths of sound waves, any electrons' heat and a film's interfaces are left out.", "known_error": "It usually reads low, and it failed its check on changes. For about 35 chalcogenide glasses and films at room temperature, it gave a median of about 0.75 of the measured value, and 0.6 to 1.15 for eight in ten. Most bulk selenides read about 0.7, as did Ge₂Sb₂Te₅, the best-measured film, while one laboratory's films and two Te-rich glasses mostly read high. It followed the changes among bulk Ge–Ga–Se glasses, but among like tellurides it did worse than assuming none. Other temperatures are unchecked, and many such glasses soften or crystallise below 600 K.", "at_300_k_w_per_m_k": 0.131, "along_x_y_and_z_at_300_k_w_per_m_k": [0.139, 0.135, 0.118], "by_temperature_w_per_m_k": {"100 K": 0.115, "150 K": 0.123, "200 K": 0.127, "250 K": 0.129, "300 K": 0.131, "400 K": 0.132, "500 K": 0.133, "600 K": 0.133}}, "dielectric_response": {"method": "Perturbation theory in r²SCAN+rVV10 by our DFT code, on one shifted k-point, with the ions' part from the harmonic modes at Γ. One soft mode can dominate that part in a cell.", "known_error": "These weren't checked against measurements, and defect levels in a quenched cell's gap can inflate them. In 99 chalcogenide cells the electronic constant was a median 6% above that of a method in VASP, and the static one 9%.", "electronic_dielectric_constant": 5.96, "static_dielectric_constant": 7.76, "mean_born_charges_e": {"As": 1.33, "S": -1.33, "Se": -1.01, "Si": 2.47}}, "run_times": ["r²SCAN+rVV10 relaxation, perturbation theory with a field and Allen–Feldman sums in our DFT code (103 atoms): 801 s on 16 vCPUs (AMD EPYC)."]}